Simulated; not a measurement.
{"film": "amorphous InGaZnO₄ of low density (5.24 g/cm³)", "defect": "one H in an oxygen vacancy", "method": "Plane-wave PAW DFT in VASP 6.6.1, with the potentials In_d, Ga_d_GW, Zn, O and H, at 450 eV, in a periodic amorphous cell of about 72 metal atoms, made self-consistent at the one k-point (¼, ¼, ¼). Each run begins with a rough one in PBEsol, which in a charged cell gives a BRMIX warning, as it starts from neutral atoms. Every run is a single point at a structure that r²SCAN relaxed in our DFT code, in a cell that a learned potential had quenched. A defect's structure is a minimum from a search about one site. It needn't be the lowest there, nor its charge the stable one. The cell has one defect for about 100 O, and a uniform background cancels any charge. Its O are matched to the perfect film's by the least movement, which also names any vacant site, and a distance from the defect is from the nearest of that site and its H. r²SCAN and LAK are meta-GGAs, and HSE06 is a screened hybrid. A quadrupole coupling, as NMR sees it, is C_Q = eQV_zz/h, where V_zz is the largest principal value in size of the electric field gradient at the nucleus, with the atoms at rest and no spin. η is that tensor's asymmetry, from 0 to 1, and near 1 the sign of C_Q means little. Q is 2.85783 for ²H, −25.58 for ¹⁷O, 772 for ¹¹⁵In, 107 for ⁷¹Ga and 122 for ⁶⁷Zn, in mb (Pyykkö, Mol. Phys. 116, 1328, 2018), the last good to 8%. The cores are frozen, so their polarisation is left out. The atoms described are any H, any hydroxyl's O, the nearest metal to any H on metal and, where electrons are trapped, the nearby metal or pair of metals whose spheres gain most s electrons in r²SCAN. Beside an H, those must also match the metals that hold the electrons in our DFT code. If that leaves no O or no metal, the most changed one is added, which is that within 4 Å whose 1s level the defect moves most, up or down. In, Ga and Zn count as bonded to O within 2.65, 2.35 and 2.5 Å, and to H within 2.45, 2.2 and 2.25, and H to O within 1.3.", "film's_making": "The film is modelled by 8 cubic, periodic and stoichiometric cells of 168 atoms, with no surface and no hydrogen of their own. A learned potential cooled each from a melt, at 10 K/ps from 1,900 to 700 K, in a swollen box that it then released, which left it less dense, with wider voids. r²SCAN relaxed the cells to zero pressure, though a cube keeps a shear stress of about 1 GPa, and aged them: it put a vacancy (neutral, and +2) or a proton at each O, or a hydride beside each metal atom, relaxed, undid that and relaxed again, and kept any form that was over 0.04 eV lower with no O–O or metal–metal bond. A wider search can still find lower ones. A sputtered or ALD film isn't made so, and its structure may differ.", "known_errors": "Against PySCF's r²SCAN with all electrons in 11 small molecules, the gradients at In, Ga and Zn were on average 10 to 12% too small with the usual potentials, and 2 to 4% with semicore ones, which free the next s and p shells. With either they were about 4% too small at O, and 3% too large at H. In four cells of amorphous InGaZnO₄, semicore potentials raised In's by 10%, Ga's by 9% and Zn's by 4%. No value here is corrected for that. In five defects' cells with the usual potentials, a cutoff of 600 eV or four k-points moved an element's in r²SCAN by under 1% on average. No larger cell was tried, and no second code has repeated a film.", "lab_check": "Against seven measured couplings of Zn, Ga and O in crystalline oxides and hydroxides, r²SCAN's median miss was 20%, which misses our bar of 15%, LAK's 20% and HSE06's 18%. r²SCAN's were 20 to 26% too small at three Ga, 43% at the one Zn, and up to 17% too large at three O. With semicore potentials, which we tried afterwards, its median miss was 18%. We found none at In or H, or in a film.", "series": "Quadrupole couplings: single H atoms in oxygen vacancies in amorphous InGaZnO₄ of low density (5.24 g/cm³)", "cell": {"name": "cell 8, site 78", "atoms_with_no_defect": "In24 Ga24 Zn24 O96", "side_Å": 13.34, "film's_density_g/cm³": 5.24}, "charge": "+1", "hydrogen_is": "H on metal", "metals_about_the_vacant_site_in_the_perfect_film": "GaZn2", "atoms_within_4_Å_of_the_defect_or_described_below,_by_their_numbers_in_this_cell,_xyz_in_Å": "the vacant site: -0.09 0.66 -0.23; H 167: 0.00 0.00 0.00; Ga 43: 1.24 0.32 1.03; O 153: -0.17 2.29 -0.69; Zn 64: -1.04 -1.22 -0.68; Zn 66: -1.93 1.68 -0.29; O 165: 1.17 -1.29 1.92; O 146: -2.63 -0.02 -1.19; O 132: 1.20 1.90 1.97; O 95: 2.89 0.25 0.15; O 117: -0.67 -1.32 -2.57; Zn 65: 0.44 3.40 0.82; Ga 36: 0.33 2.71 -2.39; O 133: -1.72 -2.37 0.71; O 83: -2.81 1.40 1.41; Zn 56: 1.77 -2.72 0.68; O 125: 1.88 -2.53 -1.27; In 6: -0.54 -2.19 2.64; Zn 60: 1.25 -1.61 -2.94; O 155: 0.05 1.54 -3.74; In 19: 3.24 1.01 -1.82; O 114: -2.75 2.91 -1.56; O 77: 2.19 2.78 -2.29; Zn 69: -2.28 -0.37 -3.11", "about_this_form": ["The film doesn't go back once this defect is undone, so its changes include a lasting rearrangement."], "nuclei": [{"nucleus": "²H of atom 167", "is": "an H on metal", "neighbours_(and_how_many_O_each_metal_has)": "Ga at 1.65 Å (3 O), Zn at 1.74 Å (3 O); nearest O at 2.40 and 2.59 Å", "C_Q_MHz": {"r²SCAN": 0.085, "LAK": 0.088, "HSE06": 0.088}, "η": {"r²SCAN": 0.11, "LAK": 0.11, "HSE06": 0.1}}, {"nucleus": "¹⁷O of atom 146", "is": "the most changed O within 4 Å", "neighbours_(and_how_many_O_each_metal_has)": "Ga at 1.81 Å (4 O), Zn at 1.99 Å (4 O), Zn at 2.05 Å (4 O), Zn at 2.06 Å (3 O)", "from_the_defect_Å": 2.8, "in_the_perfect_film": "Ga at 1.79 Å (4 O), Zn at 1.95 Å (4 O), Zn at 2.08 Å (4 O), Zn at 2.09 Å (4 O)", "moved_from_there_Å": 0.14, "in_the_perfect_film_in_r²SCAN": {"C_Q_MHz": -3.08, "η": 0.87}, "C_Q_MHz": {"r²SCAN": -2.72, "LAK": -2.6, "HSE06": -2.84}, "η": {"r²SCAN": 0.8, "LAK": 0.78, "HSE06": 0.79}}, {"nucleus": "⁷¹Ga of atom 43", "is": "the nearest metal to an H on metal", "neighbours": "O at 1.83, 1.84 and 1.87 Å; H at 1.65 Å; nearest metal Zn at 3.10 Å", "from_the_defect_Å": 1.65, "in_the_perfect_film": "O at 1.83, 1.83, 1.84 and 1.88 Å; nearest metal Zn at 3.10 Å", "moved_from_there_Å": 0.17, "in_the_perfect_film_in_r²SCAN": {"C_Q_MHz": 12.7, "η": 0.28}, "C_Q_MHz": {"r²SCAN": -14.4, "LAK": -14.4, "HSE06": -15.0}, "η": {"r²SCAN": 0.46, "LAK": 0.45, "HSE06": 0.45}}], "other_atoms_within_4_Å": {"columns": "the atom (and its neighbours), its distance from the defect in Å, C_Q in MHz in the perfect film in r²SCAN, the same here in r²SCAN, LAK and HSE06, and η here in r²SCAN", "rows": ["O 153 (GaZn2, was Ga2Zn2) 1.70 -2.84 4.32 4.10 4.44 0.94", "Zn 64 (3 O and 1 H, was 4 O) 1.74 23.3 -25.6 -25.9 -26.8 0.20", "Zn 66 (4 O) 2.11 24.9 -20.6 -20.9 -21.6 0.77", "O 165 (InGaZn) 2.59 4.69 4.74 4.42 4.87 0.52", "O 132 (Ga2Zn) 2.83 5.80 5.69 5.21 5.90 0.64", "O 95 (InGa2) 2.91 5.29 5.89 5.44 6.13 0.26", "O 117 (InZn3) 2.96 1.35 1.95 1.84 1.95 0.23", "Zn 65 (4 O) 2.98 -19.7 -14.2 -14.2 -14.9 0.83", "Ga 36 (4 O) 3.01 -13.7 14.9 14.8 15.3 0.98", "O 133 (InGaZn2) 3.01 -1.75 -1.84 -1.71 -1.81 0.67", "O 83 (InGaZn) 3.26 4.57 4.18 3.78 4.40 0.33", "Zn 56 (4 O) 3.31 16.6 20.1 20.5 20.5 0.64", "O 125 (In2Zn2) 3.40 -1.53 -1.45 -1.35 -1.39 0.53", "In 6 (6 O) 3.47 319 300 297 315 0.62", "Zn 60 (4 O) 3.58 -13.1 -14.9 -15.1 -15.5 0.74", "O 155 (Ga2Zn) 3.62 -4.98 -4.14 -3.89 -4.35 0.87", "In 19 (5 O) 3.71 -231 140 137 149 0.67", "O 114 (InGaZn) 3.74 5.12 5.03 4.52 5.32 0.75", "O 77 (InGaZn) 3.74 5.25 4.02 3.70 4.25 0.66", "Zn 69 (4 O) 3.77 22.2 22.9 23.2 23.2 0.68"]}, "run_times": ["r²SCAN ground state, with core levels and field gradients, in VASP, 2 runs (168 atoms): 517 to 573 s each on 16 vCPUs (AMD EPYC).", "LAK ground state, with core levels and field gradients, in VASP (168 atoms): 616 s on 16 vCPUs (Intel Xeon).", "HSE06 ground state, with core levels and field gradients, in VASP (168 atoms): 3,403 s on 16 vCPUs (AMD EPYC)."]}